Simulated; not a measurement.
{"formula": "LaAg2ZnF8", "space_group": "P-1", "property": "magnetic ground state among collinear orders", "method": {"name": "r²SCAN", "program": "dft", "known_error": "On oxides and halides that come out as metals without a U in our tests, it told rightly whether a magnet has a net moment or is an antiferromagnet in 25 of 44, and gave moments to 32 of 38 that have no magnetic order. Its competing phases and elements may have used any of our builds. Put on one zero, their energies agreed within 0.13 meV per atom in nine of ten, but about one magnetic run in fifty ended in another state."}, "notes": ["The moments are spins alone, and a site's is that within a sphere whose radius is about 0.4 of its atom's shortest bond.", "A label such as F1 counts that element's sites, in the structure's order.", "Without a U, r²SCAN can turn an insulating oxide or halide with moments into a metal.", "r²SCAN can give a metal moments that are too large, or that the real one lacks, and can choose the wrong order."], "caution": "Some of these results are doubtful; see the notes after them.", "structure": {"cell": {"a": 4.219, "b": 5.431, "c": 7.451, "alpha": 93.69, "beta": 90.57, "gamma": 89.37}, "sites": [["Ag", "2i", 0.4854, 0.5072, 0.2743], ["La", "1a", 0, 0, 0], ["Zn", "1b", 0, 0, 0.5], ["F", "2i", 0.0951, 0.2223, 0.2848], ["F", "2i", 0.1025, 0.2322, 0.744], ["F", "2i", 0.3698, 0.7811, 0.4908], ["F", "2i", 0.4712, 0.7552, 0.9761]], "relaxed_in": "r²SCAN", "starting_structure": "a calculated one from the Alexandria database"}, "values": {"magnetic_order": "ferromagnetic", "kind_of_order_is_decided_in_this_method": false, "net_moment_μB_per_formula_unit": 1.0, "magnetisation_T": 0.068, "site_moments_μB": {"Ag": 0.31, "F1": 0.04, "F2": 0.04, "F3": 0.06}, "spin_polarisation_at_fermi_level_percent": -100, "whole_band_gap_of_the_insulating_spin_eV": 3.55, "list_of_orders": [{"order": "parallel spins", "energy_meV_per_magnetic_atom": 0}, {"order": "spins opposed in none of the Ag–Ag pairs at 3.37 Å, all at 4.09 Å and none at 5.43 Å", "energy_meV_per_magnetic_atom": 1.7}, {"order": "spins opposed in all of the Ag–Ag pairs at 3.37 Å, none at 4.09 Å and all at 5.43 Å", "energy_meV_per_magnetic_atom": 2.4}, {"order": "spins opposed in all of the Ag–Ag pairs at 3.37 Å, none at 4.09 Å and none at 5.43 Å", "energy_meV_per_magnetic_atom": 2.6}]}, "ground_state": {"method": "r²SCAN", "program": "dft", "energy_above_hull_meV_per_atom": 111}, "notes_on_the_results": {"notes": ["By their coarse meshes of k-points, the list's energies can be several meV off.", "The polarisation is averaged over about 0.1 eV, and is negative since it favours the minority spin.", "The magnetic order is undecided, since the lowest states are too close to rank with confidence. One of them has opposed spins and no net moment, and the values are for another.", "This is the lowest state found from 18 collinear starts. The list's distances and energies, per Ag, are from rougher runs with fewer k-points, on the structure relaxed from parallel spins. With the full k-points, and relaxed only where that promised a gain, the best other state lies 1.7 meV per Ag higher. The list leaves out further states, from +2.9 up.", "The ground state's Fermi level lies about 0.2 eV above a gap of about 0.4 eV, with 1 electron between them for every 12 atoms, and about 0.2 eV below a gap of about 2.8 eV, with 1 hole between them for every 12 atoms. It is a half-metal, with its gap in the majority spin."]}}